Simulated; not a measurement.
{"formula": "Ba3Cr2S6", "space_group": "R-3c", "property": "Raman spectrum", "method": {"name": "harmonic modes at Γ, from force constants by displacements in r²SCAN, and Raman tensors by perturbation theory in PBEsol, with Placzek's formula for a powder's areas at 532 nm and 300 K, off resonance", "program": "The DFT code, with our own scripts for the modes, their symmetries and their areas", "known_error": "In our tests on 11 magnets with a gap, ten of them with a U, half of 62 measured Raman lines were met within 1.2%, and nine in ten within 3.8%."}, "notes": ["Strongest means of largest area. Widths aren't calculated, and a narrow line may stand taller.", "At third order the DFT code takes a magnet only in a GGA without a U, whose gap is usually far too narrow, and the response may then be several times too large. So the lines' areas, the permittivity and any longitudinal frequency are unsettled, and nothing that rests on them counts as a value.", "Only a few kinds of bond are examined in naming a mode's motion, so it may also stretch others.", "Scattering by magnons is left out.", "The remaining notes are on the crystal's structure and ground state.", "The measured crystal that matches it was made under high pressure, and may be only metastable at normal pressure.", "r²SCAN can choose the wrong magnetic order, or give one to a crystal that really has none."], "caution": "Some of these results are doubtful; see the notes after them.", "structure": {"cell": {"a": 11.91, "c": 12.81}, "sites": [["Ba", "18e", 0.3854, 0, 0.25], ["Cr", "6a", 0, 0, 0.25], ["Cr", "6b", 0, 0, 0], ["S", "36f", 0.0321, 0.1708, 0.3784]], "relaxed_in": "r²SCAN", "starting_structure": "a measured one from the Crystallography Open Database"}, "values": {"lines_allowed_by_symmetry": 14, "strongest_line_cm-1": null, "strongest_line_percent_of_area": null, "strongest_line_efficiency_1e-9_per_cm_per_sr": null, "total_efficiency_1e-9_per_cm_per_sr": null, "lines": [{"frequency_cm-1": 64, "symmetry": "A1g", "area_percent_of_strongest": null, "kinetic_energy_and_motion": "Ba 94%"}, {"frequency_cm-1": 71, "symmetry": "Eg", "area_percent_of_strongest": null, "kinetic_energy_and_motion": "Ba 89%"}, {"frequency_cm-1": 81, "symmetry": "Eg", "area_percent_of_strongest": null, "kinetic_energy_and_motion": "Ba 92%"}, {"frequency_cm-1": 104, "symmetry": "Eg", "area_percent_of_strongest": null, "kinetic_energy_and_motion": "Ba 89%"}, {"frequency_cm-1": 133, "symmetry": "Eg", "area_percent_of_strongest": null, "kinetic_energy_and_motion": "S 49%, Cr 26%, Ba 25%"}, {"frequency_cm-1": 159, "symmetry": "A1g", "area_percent_of_strongest": null, "kinetic_energy_and_motion": "S 95%"}, {"frequency_cm-1": 181, "symmetry": "Eg", "area_percent_of_strongest": null, "kinetic_energy_and_motion": "S 96%"}, {"frequency_cm-1": 221, "symmetry": "Eg", "area_percent_of_strongest": null, "kinetic_energy_and_motion": "S 87%"}, {"frequency_cm-1": 232, "symmetry": "Eg", "area_percent_of_strongest": null, "kinetic_energy_and_motion": "S 66%, Cr 33%; stretches Cr–S"}, {"frequency_cm-1": 238, "symmetry": "Eg", "area_percent_of_strongest": null, "kinetic_energy_and_motion": "S 94%"}, {"frequency_cm-1": 265, "symmetry": "Eg", "area_percent_of_strongest": null, "kinetic_energy_and_motion": "S 99%; stretches Cr–S"}, {"frequency_cm-1": 279, "symmetry": "A1g", "area_percent_of_strongest": null, "kinetic_energy_and_motion": "S 100%; stretches Cr–S"}, {"frequency_cm-1": 283, "symmetry": "Eg", "area_percent_of_strongest": null, "kinetic_energy_and_motion": "S 90%; stretches Cr–S"}, {"frequency_cm-1": 325, "symmetry": "A1g", "area_percent_of_strongest": null, "kinetic_energy_and_motion": "S 100%; stretches Cr–S"}], "optical_modes_by_where_symmetry_allows_them": {"Raman": "4A1g + 10Eg", "infrared": "6A2u + 11Eu", "neither Raman nor infrared": "5A1u + 6A2g"}, "mean_electronic_permittivity_in_PBEsol": null}, "ground_state": {"method": "r²SCAN", "program": "dft", "energy_above_hull_meV_per_atom": 26, "magnetic_order": "ferrimagnetic"}, "notes_on_the_results": {"notes": ["By the unsettled areas, the line of largest area, at 181 cm⁻¹ and of symmetry Eg, has an efficiency of 1450 × 10⁻⁹ per cm and steradian, and 24% of the area of all the lines. Together, they have 5932 × 10⁻⁹ per cm and steradian.", "The line at 221 cm⁻¹ is 73% as strong as the strongest, so the calculation's error could make them change places.", "The Raman tensors hadn't quite settled with the k-points and the real-space grids. The DFT code bounds their error by 17% of the largest entry, and a strength goes as their square.", "With a least direct gap of only 0.80 eV in PBEsol, the Raman strengths are rough, and in our test a gap of 1.2 eV gave ZnO the wrong strongest line. They grow fast as a gap narrows, so any error in the gap shows in them, and a laser of 2.33 eV that is near the real gap, or above it, gives other strengths, by resonance.", "A separate calculation of its harmonic spectrum, by frozen waves, found no imaginary mode at its own wavevectors.", "The remaining notes are on the crystal's structure and ground state.", "Without a U, the gap in r²SCAN of a compound with moments on an open d shell can be several times too narrow."]}, "run_times": {"this_property": ["r²SCAN finite-difference Γ-point phonons with their ground state (22 atoms, 54 k-points, spin-polarised): 6.4 min on 16 vCPUs (AMD EPYC).", "PBEsol single point (22 atoms, 3×3×3 k-mesh, spin-polarised): 16 s on 4 vCPUs (AMD EPYC).", "PBEsol single point (22 atoms, 108 k-points, spin-polarised): 13 s on 16 vCPUs (AMD EPYC).", "PBEsol DFPT Raman tensors and χ⁽²⁾ with their ground state (22 atoms, 3×3×3 k-mesh, 6×6×6 k-mesh for the field's response in a reduced basis, spin-polarised): 40 min on 16 vCPUs (AMD EPYC).", "PBEsol single point with band energies, 3 runs (22 atoms, 108 k-points, spin-polarised): from 13 s (bands at 15 k-points) to 27 s (bands at 50 k-points) on 16 vCPUs (AMD EPYC), summing to 55 s.", "Together these used 13 vCPU-hours."]}}